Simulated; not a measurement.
{"material": "amorphous Nb₅₄Ta₃₇Hf₉ oxide", "nominal_atomic_percent": {"Hf": 2.6, "Nb": 15.63, "O": 71.06, "Ta": 10.71}, "how_its_cells_were_made": "The learned potential PET-MAD-S 1.6 cooled 6 melts of about 99 atoms (starting temperature 4100 to 4400 K) at 90 to 97 K/ps, with its pressure corrected to DFT's, to 45% of their starting temperature, and then to 300 K in a few ps. VASP, in r²SCAN+rVV10 without spin, then relaxed each glass's atoms and volume at 0 K. Springs kept the hot anions from pairing. So fast a quench leaves more disorder than a real glass has, and the composition may really crystallise or unmix.", "cell": "Number 5 of 6. One cell's values scatter about the glass's.", "atoms_in_the_cell": {"Hf": 2, "Nb": 15, "O": 69, "Ta": 11}, "structure": {"method": "A learned potential's quench, last relaxed in r²SCAN+rVV10 by our DFT code.", "cubic_cell_side_angstrom": 11.171, "positions_angstrom": {"Hf": [[3.25, 10.42, 2.06], [3.72, 6.74, 9.17]], "Nb": [[10.65, 3.8, 9.79], [7.59, 2.73, 6.17], [2.3, 10.42, 9.65], [10.3, 6.93, 3.39], [5.81, 7.31, 1.16], [0.74, 1.38, 0.71], [5.22, 9.55, 8.48], [2.71, 3.26, 9.95], [8.13, 4.64, 0.58], [11.02, 9.93, 2.07], [6.38, 7.77, 6.44], [0.82, 7.58, 8.06], [7.87, 9.67, 3.98], [0.39, 10.37, 6.55], [8.72, 1.5, 10.57]], "O": [[2.98, 2.56, 8.08], [6.75, 10.67, 2.83], [0.93, 9.52, 8.68], [8.41, 1.48, 7.23], [3.91, 1.57, 6.12], [10.73, 8.04, 1.9], [2.21, 4.27, 5.93], [4.7, 2.15, 9.79], [0.33, 6.11, 6.64], [9.66, 5.51, 4.9], [2.71, 6.82, 7.19], [8.54, 11.09, 9.51], [10.78, 3.51, 3.32], [10.2, 7.32, 8.26], [7.08, 4.28, 4.4], [4.59, 6.96, 11.02], [9.09, 5.73, 2.45], [8.32, 3.3, 10.2], [5.26, 2.28, 2.5], [6.42, 1.55, 4.99], [7.25, 6.25, 0.33], [1.92, 1.08, 10.15], [6.02, 2.91, 7.31], [2.57, 9.8, 0.13], [3.84, 11.08, 8.57], [4.66, 0.31, 0.88], [7.2, 8.67, 1.21], [6.31, 3.78, 0.38], [5.68, 6.05, 5.99], [1.57, 0.52, 7.11], [9.39, 8.2, 4.29], [7.23, 9.1, 7.9], [0.04, 0.86, 2.61], [4.06, 0.06, 3.71], [2.27, 1.01, 1.61], [4.8, 9.04, 1.67], [9.86, 4.78, 8.45], [8.15, 7.07, 6.67], [5.63, 6.11, 2.62], [7.97, 10.49, 5.59], [1.18, 4.05, 9.0], [3.67, 4.76, 9.51], [1.84, 1.92, 4.5], [0.85, 6.56, 4.09], [7.01, 0.97, 0.34], [5.42, 7.42, 8.26], [9.03, 2.39, 4.68], [8.35, 4.29, 6.69], [9.33, 10.23, 2.8], [1.53, 9.72, 2.86], [5.14, 9.26, 6.55], [6.17, 0.24, 7.94], [0.08, 10.66, 0.36], [9.82, 1.64, 0.81], [10.89, 0.0, 5.02], [5.96, 9.77, 10.25], [9.92, 10.16, 7.41], [9.96, 4.87, 0.06], [1.05, 8.67, 6.24], [0.97, 3.18, 0.12], [8.2, 3.44, 2.05], [6.71, 8.22, 4.57], [3.59, 6.21, 4.46], [10.4, 1.95, 9.51], [1.68, 6.93, 9.54], [3.52, 8.82, 9.1], [4.42, 3.65, 4.49], [0.09, 2.54, 6.17], [3.52, 3.21, 0.55]], "Ta": [[4.76, 1.69, 4.26], [5.19, 2.34, 0.62], [8.15, 10.74, 7.68], [8.93, 4.1, 3.67], [11.08, 1.87, 4.25], [2.07, 6.07, 5.54], [9.57, 5.87, 6.9], [1.94, 2.39, 6.38], [5.31, 5.25, 4.32], [6.26, 10.37, 0.92], [4.78, 1.63, 7.93]]}}, "density": {"method": "The volume that VASP's r²SCAN+rVV10 gave after the learned potential's quench.", "known_error": "It was 4% from the measured density (root mean square) in 45 oxide glasses and dense films.", "g_per_cm3": 5.77}, "thermal_conductivity": {"method": "Calculated by the harmonic theory of Allen and Feldman, in r²SCAN+rVV10 without spin, by our plane-wave PAW DFT code. That relaxed the cell's atoms again at its volume, to 0.003 eV/Å, and found its force constants by perturbation theory, at 500 eV and Γ. They were interpolated to 4×4×4 wavevectors, with the long-ranged forces of the Born charges. A mode's diffusivity sums its couplings to the others by the heat flux, and we gave that sum's delta function a Gaussian's standard deviation of 1.2 meV, which is four spacings of the lower half of the modes. The modes have Bose–Einstein statistics, and the structure is frozen at every temperature. Anharmonicity, the long free paths of sound waves, any electrons' heat and a film's interfaces are left out.", "known_error": "It usually reads low, and it failed its check on films. For about 55 bulk oxide glasses at room temperature, it gave a median 0.8 of the measured value, and 0.65 to 1.1 for eight in ten. About a quarter of those were measured as diffusivities, which we multiplied by our own heat capacities. For 19 oxide and nitride films the median was 0.8 too, but that range was 0.5 to 1.6, and it predicted the changes between one laboratory's films no better than assuming none. In–Zn and In–Ga–Zn oxides read 0.45 to 0.75, and no oxide of Hf or Zr could be checked. Other temperatures are nearly unchecked, and the cold values can be much lower still, as Si₃N₄'s was at 100 K.", "at_300_k_w_per_m_k": 0.695, "along_x_y_and_z_at_300_k_w_per_m_k": [0.753, 0.679, 0.654], "by_temperature_w_per_m_k": {"100 K": 0.356, "150 K": 0.487, "200 K": 0.579, "250 K": 0.646, "300 K": 0.695, "400 K": 0.759, "500 K": 0.797, "600 K": 0.82}}, "dielectric_response": {"method": "Perturbation theory in r²SCAN+rVV10 by our DFT code, on a shifted 2×2×2 mesh, with the ions' part from the harmonic modes at Γ. One soft mode can dominate that part in a cell.", "known_error": "These weren't themselves checked against measurements. In 356 oxide cells both constants were a median 2% above those of a method in VASP, whose static constant erred by about 25% against measured oxides. That one was 1.6 to 1.8 times too high for five of nine films with much La or Zr, and only 0.4 to 0.6 of the four highest measured constants, those of Nb₂O₅, SrTa₂O₆, LaLuO₃ and a bismuth borate.", "electronic_dielectric_constant": 4.39, "static_dielectric_constant": 23.3, "mean_born_charges_e": {"Hf": 6.07, "Nb": 5.96, "O": -2.53, "Ta": 6.62}}, "run_times": ["r²SCAN+rVV10 relaxation, perturbation theory with a field and Allen–Feldman sums in our DFT code (97 atoms): 587 s on 16 vCPUs (AMD EPYC)."]}